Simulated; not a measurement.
{"formula": "La2Pd5Pt", "space_group": "Pbam", "property": "Bader charges", "method": {"name": "r²SCAN, with Bader's analysis of the density", "program": "our DFT code", "known_error": "In our tests on over 100 crystals, our DFT code's and VASP's mean charges of an element differed by 0.01 e in the median, and by about 0.3 e at most, in perchlorates, where our DFT code's match a calculation with all the electrons."}, "notes": ["A Bader charge is not an oxidation state: in a salt it's usually smaller, and in an alloy it also counts how the atoms share the space.", "Our own script averages the atoms' charges, and gives any maximum of the density on a bond between two like atoms of a non-metal or metalloid to those atoms.", "Electrons between the atoms, as in an electride, count as an atom's unless the density has a maximum there.", "The values leave out spin–orbit coupling."], "structure": {"cell": {"a": 5.947, "b": 11.901, "c": 4.2}, "sites": [["La", "4g", 0.2501, 0.3752, 0], ["Pd", "2b", 0, 0, 0.5], ["Pd", "4g", 0.2495, 0.6249, 0], ["Pd", "4h", 0.0002, 0.7492, 0.5], ["Pt", "2d", 0, 0.5, 0.5]], "relaxed_in": "r²SCAN", "starting_structure": "a calculated one from the Alexandria database"}, "values": {"mean_charges_e": {"La": 1.5, "Pd": -0.44, "Pt": -0.8}, "mean_basin_volumes_Å3": {"La": 17.9, "Pd": 18.4, "Pt": 21.0}}, "ground_state": {"method": "r²SCAN", "program": "our DFT code", "energy_above_hull_meV_per_atom": 15, "magnetic_order": "none"}, "run_times": {"this_property": ["Our DFT code, r²SCAN single point with Bader charges (16 atoms, 288 k-points): 53 s on 16 vCPUs (Intel Xeon)."]}}